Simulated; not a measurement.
{"formula": "BeSnAsP", "space_group": "I2_12_12_1", "property": "point defect", "of": {"defect": "Be vacancy"}, "method": {"name": "HSE06 supercell at one k-point, with the atoms held where r²SCAN left them after a search in PBEsol, and corrected for its size", "program": "VASP 6.6.1, with our DFT code for the band gap and the permittivities, and pydefect 0.10.1 for the correction"}, "notes": ["Charges from +2 to −2 were calculated, in a supercell of 48 atoms whose images lie 10.3 Å apart. There, at one mean-value k-point, away from Γ, VASP relaxed 21 defect structures with PBEsol, and then, with r²SCAN, the best at each charge that the defect held. A relaxation stops, often at its first step in the second functional, once it is predicted to gain under 4 meV more in the first or 8 meV in the second, and that gain is counted. One that runs out of steps may have up to 50 meV left. The size correction (after Kumagai and Oba) uses a static permittivity of 12.4 to 12.6 by axis."], "caution": "Some of these results are doubtful; see the notes after them.", "values": {"host_band_gap_eV": 1.38, "stable_charges": null, "transition_levels": [{"charges": "+2/+1", "above_valence_band_eV": 0.3, "below_conduction_band_eV": 1.08}, {"charges": "+1/-1", "above_valence_band_eV": null, "below_conduction_band_eV": null}, {"charges": "-1/-2", "above_valence_band_eV": 0.6, "below_conduction_band_eV": 0.78}]}, "structure": {"cell": {"a": 5.509, "b": 5.508, "c": 11.087}, "sites": [["Be", "4c", 0, 0.25, 0.1321], ["Sn", "4c", 0, 0.25, 0.6268], ["As", "4b", 0.25, 0.443, 0], ["P", "4a", 0.2026, 0, 0.25]], "relaxed_in": "r²SCAN", "starting_structure": "a calculated one from the Open Quantum Materials Database"}, "ground_state": {"method": "r²SCAN", "program": "our DFT code", "energy_above_hull_meV_per_atom": 8, "magnetic_order": "none"}, "notes_on_the_results": {"notes": ["VASP then ran HSE06 on five of the defect's structures and on the perfect cell, with the atoms held. Those are the states that were stable in r²SCAN or might become so, and the hybrid hasn't tested any other charge. The valence-band top is the perfect cell's highest level, moved by r²SCAN's step from its k-point to the true top, and the gap of 1.4 eV is HSE06's by our DFT code. These values leave out spin–orbit coupling, which narrows the ground state's gap by 0.04 eV.", "At a charge of 0 it was run only without spin, between two states that have spin. So a lower state there may have been missed, and the level that skips it isn't settled.", "As the Fermi level rises through the gap, the defect's charge seems to go from +2 to +1, then −1, then −2. (+2/+1) lies 0.30 eV above the valence-band top and 1.08 eV below the conduction-band bottom. (+1/−1) isn't settled, and came out 0.50 eV above the valence-band top and 0.88 eV below the conduction-band bottom. It takes more than one electron at once, but there the charge 0 lies 0.01 eV higher, so near that a negative U isn't shown. (−1/−2) lies 0.60 eV above the valence-band top and 0.78 eV below the conduction-band bottom.", "Counting from the valence-band top, the study from r²SCAN's energies, in the same gap, has (+2/+1) at 0.23 eV; (+1/0) at 0.47 eV; (0/−2) at 0.56 eV.", "At a charge of −2, its 2 nearest P (at first 2.20 Å away) move by under 0.05 Å on average, and its 2 nearest As (at first 2.27 Å away) move about 0.15 Å inwards. At a charge of −1, with one unpaired electron and 34% of the atoms' spin on one As, its 2 nearest P (at first 2.20 Å away) move about 0.05 Å inwards, and its 2 nearest As (at first 2.27 Å away) move about 0.1 Å inwards. At a charge of +1, with one unpaired electron and 62% of the atoms' spin on two Sn and two P, one As atom nearby moves 1.9 Å, into the empty site, and then has 2 P at 2.41 Å and 1 As at 2.54 Å. At a charge of +2, one As atom nearby moves 2.1 Å, into the empty site, and then has 2 P at 2.38 Å and 1 As at 2.51 Å.", "At a charge of −1 a carrier has a wide orbital, which in so small a cell gains up to 0.13 eV too much by exchange with itself, so it may be bound that much less.", "At a charge of 0 or above, the vacancy's holes can bond the anions around it in many ways. So further starting structures brought those anions together, or moved one towards the empty site. The most promising new structures, if any, were also relaxed in r²SCAN, and count where it finds them clearly lower. A still lower one isn't ruled out. That near the valence-band top, and at so high a charge, (+2/+1) may not lie in the gap at all, given the error of the correction for the cell's size.", "At a charge of +1 and +2 it has in effect become As on Be's site beside a vacancy of As. No barrier to that change was calculated, so a plain vacancy may persist, with other levels. Only the nearest neighbours are listed, so longer bonds may be left out.", "The remaining notes are on the crystal's structure and ground state.", "At its size, the gap in r²SCAN is typically 20 to 40% too narrow, by our tests, and can be under half the real one."], "on_the_method": {"known_error": "This sort of defect wasn't checked systematically, but donors' levels deeper than 0.1 eV were 0.3 eV from measured ones on average, and anion vacancies' 0.5 eV."}}, "run_times": {"this_property": ["Our DFT code, r²SCAN single point (8 atoms, 48 k-points): 8 s on 4 vCPUs (AMD EPYC).", "Our DFT code, HSE06 single point with band energies (8 atoms, 5×5×5 k-mesh, bands at 4 k-points): 99 s on 16 vCPUs (AMD EPYC).", "Our DFT code, r²SCAN single point with band energies (8 atoms, 128 k-points, bands at 4 k-points): 10 s on 4 vCPUs (AMD EPYC).", "Our DFT code, r²SCAN DFPT Γ-point phonons, permittivity and Born charges with their ground state (8 atoms, 128 k-points, 432-point k-mesh for the density and further k-points of its own for the field's response): 3.2 min on 16 vCPUs (AMD EPYC).", "pydefect, finite-size charge corrections, 20 runs: 2 to 3 s each on 4 vCPUs, summing to 43 s.", "Its runs, timed or not, include those on the perfect crystal, and the semilocal search for the defect's structures."]}}